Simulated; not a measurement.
{"formula": "CaAuAl", "space_group": "P2_1/m", "property": "plasma frequency and Fermi velocity", "method": {"name": "r²SCAN", "program": "The DFT code and BoltzTraP2 26.3.1", "known_error": "In our tests on 28 metals, its plasma frequencies missed the measured ones by 13% in the median and were mostly too high, most of all in the magnets Fe and FeSn, at 1.7 and 2.6 times the measured."}, "notes": ["BoltzTraP2 interpolated the bands from 2985 irreducible k-points. The sums over the Fermi surface are at 300 K, without spin–orbit coupling. The plasma frequency is Drude's, unscreened. All electrons are taken to have one mean free path λ, which isn't calculated. Correlations that make electrons heavier are left out."], "caution": "The crystal's structure or ground state is in some doubt; see the notes after the results.", "structure": {"cell": {"a": 7.26, "b": 4.37, "c": 12.104, "beta": 91.16}, "sites": [["Ca", "2e", 0.0097, 0.25, 0.3722], ["Ca", "2e", 0.1483, 0.25, 0.0769], ["Ca", "2e", 0.5139, 0.25, 0.2965], ["Au", "2e", 0.2875, 0.25, 0.5716], ["Au", "2e", 0.7166, 0.25, 0.0946], ["Au", "2e", 0.7774, 0.25, 0.7556], ["Al", "2e", 0.1593, 0.25, 0.7967], ["Al", "2e", 0.51, 0.25, 0.9146], ["Al", "2e", 0.6589, 0.25, 0.5432]], "relaxed_in": "r²SCAN", "starting_structure": "a calculated one from the Alexandria database"}, "values": {"plasma_frequency_eV": 3.36, "rms_fermi_velocity_1e5_m_per_s": 4.33, "resistivity_times_mean_free_path_1e-16_ohm_m2": 20.7, "lowest_plasma_frequency_eV": 2.24, "highest_plasma_frequency_eV": 4.35, "resistivity_times_mean_free_path_along_best_axis_1e-16_ohm_m2": 12.2, "resistivity_times_mean_free_path_along_worst_axis_1e-16_ohm_m2": 41.3}, "ground_state": {"method": "r²SCAN", "program": "dft", "energy_above_hull_meV_per_atom": 31, "magnetic_order": "none"}, "notes_on_the_results": {"notes": ["The plasma frequency is 4.35 eV along b, 3.16 at 4° from the normal to the ab plane and 2.24 at 4° from a, with a root mean square of 3.36. On their own k-mesh, these sums have 0.49 states per eV and atom at the Fermi level.", "The resistivity times λ is 12.2 × 10⁻¹⁶ Ω m² along b, 25.9 at 6° from the normal to the ab plane and 41.3 at 6° from a, with a harmonic mean of 20.7.", "The remaining notes are on the crystal's structure and ground state.", "The crystal lies 31 meV per atom above another structure of this formula, one from the Materials Project in space group Pnma."]}, "run_times": {"this_property": ["r²SCAN single point with band energies, 13 runs (18 atoms, 120 k-points): from 27 s (bands at 156 k-points) to 84 s (bands at 551 k-points) on 16 vCPUs (Intel Xeon), summing to 13 min.", "BoltzTraP2, band interpolation and Boltzmann transport, 5 runs (18 atoms, 11 bands): from 2 s (59 irreducible k-points) to 43 s (2,985 irreducible k-points) on 4 vCPUs (AMD EPYC), summing to 56 s.", "Together these used 3.4 vCPU-hours."]}}